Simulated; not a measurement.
{"formula": "ScCo2BC", "space_group": "Cmcm", "property": "plasma frequency and Fermi velocity", "method": {"name": "r²SCAN", "program": "The DFT code and BoltzTraP2 26.3.1", "known_error": "In our tests on 28 metals, its plasma frequencies missed the measured ones by 13% in the median and were mostly too high, most of all in the magnets Fe and FeSn, at 1.7 and 2.6 times the measured."}, "notes": ["BoltzTraP2 interpolated the bands from 855 irreducible k-points. The sums over the Fermi surface are at 300 K, without spin–orbit coupling. The plasma frequency is Drude's, unscreened. All electrons are taken to have one mean free path λ, which isn't calculated. Correlations that make electrons heavier are left out.", "The remaining notes are on the crystal's structure and ground state.", "r²SCAN puts the magnetic metals Cr, Fe and Co too low in energy beside many of their compounds, so one that has been made can seem unstable, most of all where that element is among its competing phases."], "values": {"plasma_frequency_eV": 3.37, "rms_fermi_velocity_1e5_m_per_s": 2.82, "resistivity_times_mean_free_path_1e-16_ohm_m2": 13.3, "lowest_plasma_frequency_eV": 3.02, "highest_plasma_frequency_eV": 3.58, "resistivity_times_mean_free_path_along_best_axis_1e-16_ohm_m2": 11.5, "resistivity_times_mean_free_path_along_worst_axis_1e-16_ohm_m2": 18.4}, "structure": {"cell": {"a": 3.318, "b": 9.854, "c": 6.285}, "sites": [["Sc", "4c", 0, 0.4507, 0.25], ["Co", "8f", 0, 0.1711, 0.0605], ["B", "4c", 0, 0.7327, 0.25], ["C", "4a", 0, 0, 0]], "relaxed_in": "r²SCAN", "starting_structure": "a calculated one from the Alexandria database"}, "ground_state": {"method": "r²SCAN", "program": "dft", "energy_above_hull_meV_per_atom": 69, "magnetic_order": "none"}, "notes_on_the_results": {"notes": ["The plasma frequency is 3.58 eV along c, 3.49 along b and 3.02 along a, with a root mean square of 3.37. On their own k-mesh, these sums have 0.56 states per eV and atom at the Fermi level.", "The resistivity times λ is 11.5 × 10⁻¹⁶ Ω m² along c, 11.9 along b and 18.4 along a, with a harmonic mean of 13.3."]}, "run_times": {"this_property": ["r²SCAN single point with band energies, 5 runs (10 atoms, 432 k-points): from 9 s (bands at 144 k-points) to 14 s (bands at 320 k-points) on 16 vCPUs (AMD EPYC), summing to 53 s.", "BoltzTraP2, band interpolation and Boltzmann transport, 3 runs (10 atoms, 6 bands): from 6 s (344 irreducible k-points) to 9 s (144 irreducible k-points) on 4 vCPUs (Intel Xeon), summing to 22 s.", "Together these used 16 vCPU-minutes."]}}